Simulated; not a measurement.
{"material": "β-Al₀.₅Ga₁.₅O₃/β-Al₀.₂₅In₀.₂₅Ga₁.₅O₃ on β-Al₀.₅Ga₁.₅O₃(−201)", "family": "junctions of β-Ga₂O₃'s alloys", "design": {"substrate": "beta-Al0.5Ga1.5O3", "face": "-201", "first": "beta-Al0.5Ga1.5O3", "second": "beta-Al0.25In0.25Ga1.5O3"}, "junction": "β-Al₀.₅Ga₁.₅O₃/β-Al₀.₂₅In₀.₂₅Ga₁.₅O₃ on β-Al₀.₅Ga₁.₅O₃(−201)", "structure": "β-gallia", "substrate": "β-Al₀.₅Ga₁.₅O₃", "face": "(−201)", "method": {"program": "dft", "version": "0.2.0 for most permittivities and relaxations of superlattices", "settings": "PAW at 520 eV. Each layer is relaxed in r²SCAN as a strained bulk crystal. Its band edges are those of a dielectric-dependent hybrid, which is PBE0 with its share of exact exchange set once to the inverse of the layer's electronic permittivity in r²SCAN. r²SCAN adds the shifts from a finer k-mesh and from spin–orbit coupling. The potentials at the atoms of an r²SCAN superlattice line up the two layers, whose middles are held while the interfaces relax, and the barriers are the mean of its two interfaces'."}, "check_against_measurements": {"summary": "The barrier for electrons was compared with 10 measured junctions of β-(Al,Ga)₂O₃ on β-Ga₂O₃ (Bhuiyan et al., 2020, 2021 and 2023; Wakabayashi et al., 2018), each a valence offset from photoemission plus measured gaps, with up to 52% Al, which was rounded to eighths. Its mean error was 0.07 eV in a value and 0.12 eV in a change between two junctions, but nine of the ten come from one laboratory and are uncertain by 0.15 to 0.2 eV, and four are on (100), which isn't offered here since its calculated value depends by up to 0.2 eV on where the alloy's cell is cut. The barrier for holes, on which the type of alignment rests, failed its check, and the face's effect, alloys with In or more Al, other substrates and the gaps are unchecked.", "properties": {"barrier for electrons": {"bar": "met", "least_change_taken_as_resolved": "0.2 eV"}}, "failed": {"barrier for holes": "an error in a change of 0.133 eV, against a bar of 0.06 and 0.125 for predicting no change"}}, "warnings": "An alloy is one small ordered cell, the interfaces are undoped, and the atoms don't vibrate. Whether a layer could be grown, or would relax its strain, separate or take another structure, is untested.", "definitions": "The barrier for electrons is the second layer's conduction edge less the first's, and that for holes is the first's valence edge less the second's. Of the four methods, the last is the result, and the only one that the check against measurements speaks of. The substrate only sets the lattice in the plane. Strain is positive under tension, against a lattice that in an alloy is interpolated linearly between calculated ones.", "barriers_from_the_first_layer_into_the_second_eV": {"r²SCAN": {"electrons": -0.252, "holes": -0.084}, "HSE06": {"electrons": -0.256, "holes": -0.079}, "dielectric-dependent hybrid": {"electrons": -0.296, "holes": -0.142}, "that hybrid with spin–orbit coupling": {"electrons": -0.296, "holes": -0.142}}, "calculated_alignment": "straddling (type I)", "layers": [{"material": "β-Al₀.₅Ga₁.₅O₃", "is_an_ordered_model_of_an_alloy": true, "strains_along_the_cell_vectors_in_the_plane_percent": [0.0, 0.0], "principal_strains_in_the_plane_percent": [0.0, 0.0], "strain_along_the_growth_percent": -0.04, "mean_bonds_A": {"Al–O": 1.941, "Ga–O": 1.99, "Ga–O in tetrahedra": 1.843}, "electronic_permittivity_r2scan": 3.56, "share_of_exact_exchange": 0.281, "orbitals_of_the_edges_r2scan": {"valence": {"O 2p": 0.984, "Ga 3d": 0.011}, "conduction": {"O 2s": 0.307, "O 2p": 0.046, "Al 3s": 0.075, "Ga 4s": 0.559, "Ga 4p": 0.012}}, "gap_eV": {"r²SCAN": 3.37, "HSE06": 4.502, "dielectric-dependent hybrid": 5.553, "that hybrid with spin–orbit coupling": 5.554}, "structure_before_relaxing_A": {"symbols": ["O", "O", "O", "O", "O", "O", "O", "O", "O", "O", "O", "O", "Al", "Ga", "Al", "Ga", "Ga", "Ga", "Ga", "Ga"], "cell": [[14.598322, 0.0, 0.0], [0.0, 3.007, 0.0], [3.398324, 0.0, 4.651937]], "positions": [[3.262946, 0.0, 1.00947], [10.562107, 1.5035, 1.00947], [12.93723, 0.0, 1.023426], [5.638069, 1.5035, 1.023426], [8.141324, 0.0, 1.232763], [15.440485, 1.5035, 1.232763], [9.855323, 0.0, 3.419173], [2.556162, 1.5035, 3.419173], [5.059416, 0.0, 3.62851], [12.358577, 1.5035, 3.62851], [14.7337, 0.0, 3.642466], [7.434539, 1.5035, 3.642466], [4.983819, 0.0, 0.027912], [12.28298, 1.5035, 0.027912], [13.012827, 0.0, 4.624025], [5.713666, 1.5035, 4.624025], [14.592828, 0.0, 1.790996], [7.293667, 1.5035, 1.790996], [3.403818, 0.0, 2.860941], [10.702979, 1.5035, 2.860941]]}, "structure_after_relaxing_A": {"symbols": ["O", "O", "O", "O", "O", "O", "O", "O", "O", "O", "O", "O", "Al", "Ga", "Al", "Ga", "Ga", "Ga", "Ga", "Ga"], "cell": [[14.598322, 0.0, 0.0], [0.0, 3.007, 0.0], [3.409314, 0.0, 4.650172]], "positions": [[3.338374, 0.0, 0.98453], [10.512331, 1.5035, 1.007306], [12.917642, -0.0, 1.042019], [5.651701, 1.5035, 0.962062], [8.175895, 0.0, 1.195284], [15.456874, 1.5035, 1.225825], [9.831742, -0.0, 3.454888], [2.550763, 1.5035, 3.424346], [5.089994, 0.0, 3.608153], [12.355935, 1.5035, 3.68811], [14.669262, -0.0, 3.665642], [7.495305, 1.5035, 3.642866], [5.008278, 0.0, 0.000463], [12.252828, 1.5035, 0.022596], [12.999359, -0.0, 4.649708], [5.754809, 1.5035, 4.627576], [14.579031, -0.0, 1.806134], [7.297231, 1.5035, 1.777911], [3.428606, 0.0, 2.844038], [10.710405, 1.5035, 2.872261]]}}, {"material": "β-Al₀.₂₅In₀.₂₅Ga₁.₅O₃", "is_an_ordered_model_of_an_alloy": true, "strains_along_the_cell_vectors_in_the_plane_percent": [-2.2, -2.05], "principal_strains_in_the_plane_percent": [-2.2, -2.05], "strain_along_the_growth_percent": 1.85, "mean_bonds_A": {"In–O": 2.125, "Al–O": 1.936, "Ga–O": 1.992, "Ga–O in tetrahedra": 1.838}, "electronic_permittivity_r2scan": 3.69, "share_of_exact_exchange": 0.271, "orbitals_of_the_edges_r2scan": {"valence": {"O 2p": 0.981, "Ga 4p": 0.006, "Ga 3d": 0.006}, "conduction": {"O 2s": 0.306, "O 2p": 0.039, "In 5s": 0.121, "Al 3s": 0.036, "Ga 4s": 0.477, "Ga 4p": 0.018}}, "gap_eV": {"r²SCAN": 3.034, "HSE06": 4.168, "dielectric-dependent hybrid": 5.115, "that hybrid with spin–orbit coupling": 5.115}, "structure_before_relaxing_A": {"symbols": ["O", "O", "O", "O", "O", "O", "O", "O", "O", "O", "O", "O", "In", "Al", "Ga", "Ga", "Ga", "Ga", "Ga", "Ga"], "cell": [[14.598322, 0.0, 0.0], [0.0, 3.007, 0.0], [3.492951, 0.0, 4.772063]], "positions": [[3.28348, 0.0, 1.035538], [10.582641, 1.5035, 1.035538], [12.958048, 0.0, 1.049854], [5.658887, 1.5035, 1.049854], [8.1664, 0.0, 1.264597], [15.465561, 1.5035, 1.264597], [9.924873, 0.0, 3.507466], [2.625712, 1.5035, 3.507466], [5.133225, 0.0, 3.722209], [12.432386, 1.5035, 3.722209], [14.807793, 0.0, 3.736525], [7.508632, 1.5035, 3.736525], [4.984387, 0.0, 0.028632], [12.283548, 1.5035, 0.028632], [13.106885, 0.0, 4.74343], [5.807724, 1.5035, 4.74343], [14.629259, 0.0, 1.837244], [7.330098, 1.5035, 1.837244], [3.462014, 0.0, 2.934819], [10.761175, 1.5035, 2.934819]]}, "structure_after_relaxing_A": {"symbols": ["O", "O", "O", "O", "O", "O", "O", "O", "O", "O", "O", "O", "In", "Al", "Ga", "Ga", "Ga", "Ga", "Ga", "Ga"], "cell": [[14.598322, 0.0, 0.0], [0.0, 3.007, 0.0], [3.412162, 0.0, 4.797897]], "positions": [[3.120455, 0.0, 1.09496], [10.644973, 1.5035, 0.961153], [12.889489, 0.0, 0.997253], [5.69747, 1.5035, 1.265976], [8.224488, 0.0, 1.238975], [15.34532, 1.5035, 1.316221], [10.029636, 0.0, 3.408619], [2.49129, 1.5035, 3.581324], [4.94873, 0.0, 3.808503], [12.480116, 1.5035, 3.688188], [14.803382, 0.0, 3.767895], [7.35272, 1.5035, 3.725737], [5.029129, 0.0, 0.015992], [12.29126, 1.5035, -0.020525], [13.084424, 0.0, 4.758728], [5.582962, 1.5035, 4.822995], [14.493935, 0.0, 1.908306], [7.388786, 1.5035, 1.883605], [3.324679, 0.0, 2.951821], [10.881594, 1.5035, 2.803248]]}}], "superlattice": {"thicknesses_A": {"β-Al₀.₂₅In₀.₂₅Ga₁.₅O₃": 14.4, "β-Al₀.₅Ga₁.₅O₃": 14.0}, "atoms_held": [1, 4, 7, 10, 13, 16, 19, 22, 25, 28, 31, 34, 37, 40, 43, 46, 49, 52, 55, 58, 61, 64, 67, 70, 73, 76, 79, 82, 85, 88, 91, 94, 97, 100, 103, 106, 109, 112, 115, 118], "structure_before_relaxing_A": {"symbols": ["O", "O", "O", "O", "O", "O", "O", "O", "O", "O", "O", "O", "O", "O", "O", "O", "O", "O", "O", "O", "O", "O", "O", "O", "O", "O", "O", "O", "O", "O", "O", "O", "O", "O", "O", "O", "In", "In", "In", "Al", "Al", "Al", "Ga", "Ga", "Ga", "Ga", "Ga", "Ga", "Ga", "Ga", "Ga", "Ga", "Ga", "Ga", "Ga", "Ga", "Ga", "Ga", "Ga", "Ga", "O", "O", "O", "O", "O", "O", "O", "O", "O", "O", "O", "O", "O", "O", "O", "O", "O", "O", "O", "O", "O", "O", "O", "O", "O", "O", "O", "O", "O", "O", "O", "O", "O", "O", "O", "O", "Al", "Al", "Al", "Ga", "Ga", "Ga", "Al", "Al", "Al", "Ga", "Ga", "Ga", "Ga", "Ga", "Ga", "Ga", "Ga", "Ga", "Ga", "Ga", "Ga", "Ga", "Ga", "Ga"], "cell": [[14.598322, 0.0, 0.0], [0.0, 3.007, 0.0], [5.866106, 0.0, 28.344207]], "positions": [[3.120455, 0.0, 1.09496], [6.532617, 0.0, 5.892857], [9.944779, 0.0, 10.690754], [10.644973, 1.5035, 0.961153], [14.057135, 1.5035, 5.75905], [2.870975, 1.5035, 10.556947], [12.889489, 0.0, 0.997253], [1.703329, 0.0, 5.79515], [5.115491, 0.0, 10.593047], [5.69747, 1.5035, 1.265976], [9.109632, 1.5035, 6.063873], [12.521794, 1.5035, 10.86177], [8.224488, 0.0, 1.238975], [11.63665, 0.0, 6.036872], [15.048812, 0.0, 10.834769], [0.746998, 1.5035, 1.316221], [4.15916, 1.5035, 6.114118], [7.571322, 1.5035, 10.912015], [10.029636, 0.0, 3.408619], [13.441798, 0.0, 8.206516], [16.85396, 0.0, 13.004413], [2.49129, 1.5035, 3.581324], [5.903452, 1.5035, 8.379221], [9.315614, 1.5035, 13.177118], [4.94873, 0.0, 3.808503], [8.360892, 0.0, 8.6064], [11.773054, 0.0, 13.404297], [12.480116, 1.5035, 3.688188], [15.892278, 1.5035, 8.486085], [4.706118, 1.5035, 13.283982], [14.803382, 0.0, 3.767895], [3.617222, 0.0, 8.565792], [7.029384, 0.0, 13.363689], [7.35272, 1.5035, 3.725737], [10.764882, 1.5035, 8.523634], [14.177044, 1.5035, 13.321531], [5.029129, 0.0, 0.015992], [8.441291, 0.0, 4.813889], [11.853453, 0.0, 9.611786], [18.157366, 1.5035, 28.323682], [1.1051, 1.5035, 4.777372], [4.517262, 1.5035, 9.575269], [13.084424, 0.0, 4.758728], [16.496586, 0.0, 9.556625], [5.310426, 0.0, 14.354522], [5.582962, 1.5035, 4.822995], [8.995124, 1.5035, 9.620892], [12.407286, 1.5035, 14.418789], [14.493935, 0.0, 1.908306], [3.307775, 0.0, 6.706203], [6.719937, 0.0, 11.5041], [7.388786, 1.5035, 1.883605], [10.800948, 1.5035, 6.681502], [14.21311, 1.5035, 11.479399], [3.324679, 0.0, 2.951821], [6.736841, 0.0, 7.749718], [10.149003, 0.0, 12.547615], [10.881594, 1.5035, 2.803248], [14.293756, 1.5035, 7.601145], [3.107596, 1.5035, 12.399042], [13.57486, 0.0, 15.378221], [16.984174, 0.0, 20.028393], [5.795166, 0.0, 24.678565], [6.150495, 1.5035, 15.400997], [9.559809, 1.5035, 20.051169], [12.969123, 1.5035, 24.701341], [8.555806, 0.0, 15.43571], [11.96512, 0.0, 20.085882], [15.374434, 0.0, 24.736054], [15.888187, 1.5035, 15.355753], [4.699179, 1.5035, 20.005925], [8.108493, 1.5035, 24.656097], [3.814059, 0.0, 15.588975], [7.223373, 0.0, 20.239147], [10.632687, 0.0, 24.889319], [11.095038, 1.5035, 15.619516], [14.504352, 1.5035, 20.269688], [17.913666, 1.5035, 24.91986], [5.469906, 0.0, 17.848579], [8.87922, 0.0, 22.498751], [12.288534, 0.0, 27.148923], [12.787249, 1.5035, 17.818037], [16.196563, 1.5035, 22.468209], [19.605877, 1.5035, 27.118381], [15.32648, 0.0, 18.001844], [18.735794, 0.0, 22.652016], [7.546786, 0.0, 27.302188], [7.994099, 1.5035, 18.081801], [11.403413, 1.5035, 22.731973], [14.812727, 1.5035, 27.382145], [10.307426, 0.0, 18.059333], [13.71674, 0.0, 22.709505], [17.126054, 0.0, 27.359677], [17.731791, 1.5035, 18.036557], [6.542783, 1.5035, 22.686729], [9.952097, 1.5035, 27.336901], [15.244764, 0.0, 14.394154], [4.055756, 0.0, 19.044326], [7.46507, 0.0, 23.694498], [7.890992, 1.5035, 14.416287], [11.300306, 1.5035, 19.066459], [14.70962, 1.5035, 23.716631], [8.637523, 0.0, 19.043399], [12.046837, 0.0, 23.693571], [15.456151, 0.0, 28.343743], [15.991295, 1.5035, 19.021267], [19.400609, 1.5035, 23.671439], [8.211601, 1.5035, 28.321611], [10.217195, 0.0, 16.199825], [13.626509, 0.0, 20.849997], [17.035823, 0.0, 25.500169], [17.533717, 1.5035, 16.171602], [6.344709, 1.5035, 20.821774], [9.754023, 1.5035, 25.471946], [13.665092, 0.0, 17.237729], [17.074406, 0.0, 21.887901], [5.885398, 0.0, 26.538073], [6.348569, 1.5035, 17.265952], [9.757883, 1.5035, 21.916124], [13.167197, 1.5035, 26.566296]]}, "structure_after_relaxing_A": {"symbols": ["O", "O", "O", "O", "O", "O", "O", "O", "O", "O", "O", "O", "O", "O", "O", "O", "O", "O", "O", "O", "O", "O", "O", "O", "O", "O", "O", "O", "O", "O", "O", "O", "O", "O", "O", "O", "In", "In", "In", "Al", "Al", "Al", "Ga", "Ga", "Ga", "Ga", "Ga", "Ga", "Ga", "Ga", "Ga", "Ga", "Ga", "Ga", "Ga", "Ga", "Ga", "Ga", "Ga", "Ga", "O", "O", "O", "O", "O", "O", "O", "O", "O", "O", "O", "O", "O", "O", "O", "O", "O", "O", "O", "O", "O", "O", "O", "O", "O", "O", "O", "O", "O", "O", "O", "O", "O", "O", "O", "O", "Al", "Al", "Al", "Ga", "Ga", "Ga", "Al", "Al", "Al", "Ga", "Ga", "Ga", "Ga", "Ga", "Ga", "Ga", "Ga", "Ga", "Ga", "Ga", "Ga", "Ga", "Ga", "Ga"], "cell": [[14.598322, 0.0, 0.0], [0.0, 3.007, 0.0], [5.866106, 0.0, 28.344207]], "positions": [[3.123753, 0.0, 1.129262], [6.532617, 0.0, 5.892857], [9.958755, 0.0, 10.676245], [10.63163, 1.5035, 0.978631], [14.057135, 1.5035, 5.75905], [2.852427, 1.5035, 10.604736], [12.894955, 0.0, 1.021406], [1.703329, 0.0, 5.79515], [5.121988, -0.0, 10.567794], [5.726026, 1.5035, 1.267592], [9.109632, 1.5035, 6.063873], [12.542197, 1.5035, 10.878375], [8.300537, 0.0, 1.249832], [11.63665, 0.0, 6.036872], [15.037568, -0.0, 10.814905], [0.7412, 1.5035, 1.317638], [4.15916, 1.5035, 6.114118], [7.583612, 1.5035, 10.920513], [10.050179, 0.0, 3.435794], [13.441798, 0.0, 8.206516], [16.645389, -0.0, 13.094013], [2.489985, 1.5035, 3.587645], [5.903452, 1.5035, 8.379221], [9.379185, 1.5035, 13.143708], [4.95814, 0.0, 3.817714], [8.360892, 0.0, 8.6064], [11.872106, 0.0, 13.340896], [12.496833, 1.5035, 3.684778], [15.892278, 1.5035, 8.486085], [4.572706, 1.5035, 13.290349], [14.810674, 0.0, 3.775967], [3.617222, 0.0, 8.565792], [6.932243, -0.0, 13.340575], [7.363963, 1.5035, 3.714984], [10.764882, 1.5035, 8.523634], [14.343465, 1.5035, 13.359909], [5.015453, 0.0, 0.032868], [8.441291, 0.0, 4.813889], [11.868282, 0.0, 9.617904], [18.151798, 1.5035, 28.371702], [1.1051, 1.5035, 4.777372], [4.513051, 1.5035, 9.592376], [13.084431, 0.0, 4.767663], [16.496586, 0.0, 9.556625], [5.217539, -0.0, 14.347024], [5.594347, 1.5035, 4.829487], [8.995124, 1.5035, 9.620892], [12.551931, 1.5035, 14.326929], [14.50022, 0.0, 1.929973], [3.307775, 0.0, 6.706203], [6.711137, -0.0, 11.476162], [7.429269, 1.5035, 1.86491], [10.800948, 1.5035, 6.681502], [14.239885, 1.5035, 11.507688], [3.334337, 0.0, 2.982102], [6.736841, 0.0, 7.749718], [10.216537, 0.0, 12.522574], [10.886154, 1.5035, 2.821591], [14.293756, 1.5035, 7.601145], [2.927598, 1.5035, 12.483033], [13.573344, -0.0, 15.341514], [16.984174, 0.0, 20.028393], [5.778334, -0.0, 24.691924], [6.175881, 1.5035, 15.392548], [9.559809, 1.5035, 20.051169], [12.985799, 1.5035, 24.662104], [8.554688, -0.0, 15.409366], [11.96512, 0.0, 20.085882], [15.363809, 0.0, 24.76251], [15.887643, 1.5035, 15.313401], [4.699179, 1.5035, 20.005925], [8.087464, 1.5035, 24.63981], [3.759328, -0.0, 15.588928], [7.223373, 0.0, 20.239147], [10.641519, 0.0, 24.910498], [11.102152, 1.5035, 15.62634], [14.504352, 1.5035, 20.269688], [17.896768, 1.5035, 24.908496], [5.463144, -0.0, 17.837815], [8.87922, 0.0, 22.498751], [12.514056, 0.0, 27.069843], [12.795516, 1.5035, 17.816423], [16.196563, 1.5035, 22.468209], [19.532176, 1.5035, 27.145624], [15.321652, -0.0, 17.984704], [18.735794, 0.0, 22.652016], [7.429896, -0.0, 27.378715], [7.988406, 1.5035, 18.083903], [11.403413, 1.5035, 22.731973], [14.951676, 1.5035, 27.389146], [10.304979, -0.0, 18.053913], [13.71674, 0.0, 22.709505], [17.226705, 0.0, 27.383508], [17.723884, 1.5035, 18.040693], [6.542783, 1.5035, 22.686729], [9.762439, 1.5035, 27.295176], [15.248774, -0.0, 14.357871], [4.055756, 0.0, 19.044326], [7.450218, -0.0, 23.686852], [7.900246, 1.5035, 14.368976], [11.300306, 1.5035, 19.066459], [14.715937, 1.5035, 23.695051], [8.638595, -0.0, 19.035988], [12.046837, 0.0, 23.693571], [15.565577, 0.0, 28.358501], [15.9817, 1.5035, 19.012187], [19.400609, 1.5035, 23.671439], [8.060472, 1.5035, 28.411658], [10.210986, -0.0, 16.182048], [13.626509, 0.0, 20.849997], [17.040333, 0.0, 25.527639], [17.500176, 1.5035, 16.181309], [6.344709, 1.5035, 20.821774], [9.725099, 1.5035, 25.438765], [13.655452, -0.0, 17.203902], [17.074406, 0.0, 21.887901], [5.80969, -0.0, 26.560703], [6.349179, 1.5035, 17.255136], [9.757883, 1.5035, 21.916124], [13.362663, 1.5035, 26.485954]]}}, "run_times": ["r²SCAN relaxation of a strained layer in the DFT code, 2 runs (20 atoms): 19 to 78 s each on 16 vCPUs (AMD EPYC).", "r²SCAN bands and permittivity of a strained layer in the DFT code, 2 runs (20 atoms): 104 to 136 s each on 16 vCPUs (Intel Xeon).", "r²SCAN, HSE06, dielectric-dependent hybrid and spin–orbit levels of a strained layer in the DFT code, 2 runs (20 atoms): 35 to 53 s each on 16 vCPUs (AMD EPYC).", "r²SCAN relaxation of the superlattice (120 atoms): 156 s on 16 vCPUs (Intel Xeon)."]}